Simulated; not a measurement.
{"formula": "Ba2HfO4", "space_group": "I4/mmm", "property": "point defect", "of": {"defect": "K on Ba's site"}, "method": {"name": "r²SCAN supercell at one k-point, searched from several starting structures in PBEsol, relaxed in VASP, given its energies by single points in our DFT code, corrected for its size, and set against HSE06's band edges", "program": "VASP 6.6.1 for the supercells' structures, with our DFT code for their energies, our DFT code for the band edges and the permittivity, and pydefect 0.10.1 for the correction", "known_error": "Twenty-four acceptors' levels were 0.26 eV from measured ones on average, and mostly too deep, and localised holes were up to 0.8 eV too deep; formation energies were 0.5 eV off for Schottky and Frenkel pairs, nearly all in halides, and a like calculation of neutral oxygen vacancies was 0.8 eV off. All those tests but the oxygen vacancies' had VASP's energies for the supercells, and not our DFT code's. The cells weren't relaxed again in our DFT code, which would usually change the energies only slightly. A capture's relaxation and emission peak are more sensitive to that."}, "notes": ["Charges from +1 to −1 were calculated, in a supercell of 63 atoms whose images lie 11.1 Å apart. There, at one mean-value k-point, away from Γ, VASP relaxed eight defect structures with PBEsol, and then, with r²SCAN, the best at each charge that the defect held. A relaxation stops, often at its first step in the second functional, once it is predicted to gain under 4 meV more in the first or 8 meV in the second, and that gain is counted. One that runs out of steps may have up to 50 meV left. The size correction (after Kumagai and Oba) uses a static permittivity of 19 to 34 by axis.", "This K has no valence electron left to give once the defect's charge is −1, so at +1 the further holes are on the host's atoms, some of which may have formed a new bond. Only the nearest neighbours are listed, so longer bonds may be left out. HSE06 often makes so wide a gap too narrow, by a few tenths of an eV or, in the widest, by over 2 eV, so levels may lie further from one edge or both than is given, and one just inside the true gap may be missed. The edges' error also passes into the formation energies of charged states, and of those with a shallow or localised carrier.", "The remaining notes are on the crystal's structure and ground state.", "The gap in r²SCAN is typically 20 to 30% too narrow, by our tests."], "values": {"host_band_gap_eV": 4.85, "stable_charges": null, "transition_levels": [{"charges": "+1/0", "above_valence_band_eV": null, "below_conduction_band_eV": null}, {"charges": "0/-1", "above_valence_band_eV": null, "below_conduction_band_eV": null}], "formation_energy_with_fermi_level_at_valence_band_top_eV": {"+1": null, "0": 1.08, "-1": 1.87}, "formation_energy_with_fermi_level_in_mid_gap_eV": -0.56, "growth_for_these_energies": {"favours_the_defect": "most", "chemical_potentials_from_elements_at_0_K_eV": {"K": -1.41, "Ba": -4.55}, "in_equilibrium_with": ["O₂ gas at 1000 K and 1 bar", "solid Ba₃Hf₂O₇ from the Materials Project", "solid K₄HfO₄ from the Materials Project"]}, "unpaired_electrons": {"+1": null, "0": 1, "-1": 0}, "capture_of_a_carrier": {"charge_before": 0, "captures": "electron", "zero_phonon_line_eV": 4.06, "relaxation_energy_eV": 1.08, "mean_phonon_energy_meV": 42, "huang_rhys_factor": 25.9, "classical_barrier_to_nonradiative_capture_eV": 2.05, "emission_peak_if_radiative_eV": 2.98, "emission_width_at_300_K_eV": 0.61}}, "structure": {"cell": {"a": 4.166, "c": 13.482}, "sites": [["Ba", "4e", 0, 0, 0.3524], ["Hf", "2a", 0, 0, 0], ["O", "4c", 0, 0.5, 0], ["O", "4e", 0, 0, 0.1561]], "relaxed_in": "r²SCAN", "starting_structure": "a calculated one from the Materials Project"}, "ground_state": {"method": "r²SCAN", "program": "our DFT code", "energy_above_hull_meV_per_atom": 0, "magnetic_order": "none"}, "notes_on_the_results": {"notes": ["Aligned by the mean electrostatic potential, HSE06's valence-band top lies 0.73 eV below r²SCAN's, and its conduction-band bottom 0.28 eV above r²SCAN's, whose gap is 3.84 eV with the supercell's settings. These values leave out spin–orbit coupling, which hardly changes the ground state's gap. Unless it is said below, a deep level stays put while those edges move, so its depth changes by that edge's shift.", "The formation energies and levels are from single points in our DFT code with r²SCAN, at the same k-point, on the structures that VASP relaxed: the perfect cell's and the defect's at charges of +1 and −1, and also as the trapped hole distorts it. The elements' energies are our DFT code's too, as the chemical potentials are. The structures, the spins, the orbitals that decide which states count and the relaxation that follows a capture are VASP's. So are r²SCAN's own gap and band edges above, and the energy by which the perfect crystal traps a carrier, which therefore compares only roughly with the energies here.", "The level (+1/0) isn't settled, since if the localised hole comes out too deep, it comes out too near the valence band. At the level (0/−1) the hole is localised on a single O (one with 4 Ba, 1 Hf and 1 K neighbours). Its energy is taken from the orbital that it empties, in the distorted cell with that orbital filled, since r²SCAN would spread it out, and moves with the valence-band top from r²SCAN to HSE06.", "At a charge of −1, it has 9 O at 2.70 to 3.09 Å, where Ba had 9 O at 2.65 to 2.95 Å. At a charge of +1, it has 9 O at 2.87 to 3.28 Å and 2 Hf at 3.49 Å, where Ba had 9 O at 2.65 to 2.95 Å and 2 Hf at 3.56 Å, and one O atom has moved 1.2 Å off its site. At a charge of 0 the defect has the localised hole. 76% of its orbital is on one O, with 8% on another O nearby. The first O's bond to Hf, of 2.04 Å, lengthens by 0.17 Å, its bond to K, of 2.70 Å, lengthens by 0.03 Å, and its 4 bonds to Ba, of 2.93 Å, lengthen by between 0.05 and 0.11 Å.", "At a charge of 0 the defect can capture an electron from the conduction-band bottom, which frees 4.06 eV. The atoms then move, by 3.0 amu^½ Å in mass-weighted distance, and give 1.08 eV to phonons, so the emission peaks at 2.98 eV. Of that relaxation, 0.39 eV is the correction for the cell's size, mostly for the ions' polarisation beyond it. The motion and its forces are only those within the cell. By the forces that set off that motion, the phonons' mean energy is 42 meV, and so the Huang–Rhys factor is 26. That makes the band 0.50 eV wide at half its height in the cold, and 0.61 eV at 300 K. The two states' parabolas cross 2.1 eV up, which is the classical barrier to capture without light. Any error in HSE06's gap passes into these energies. Stiff modes rule the phonons' mean energy, so the Huang–Rhys factor is a lower bound. In our tests in GaN, this method's emission peaks were 0.15 to 0.9 eV too low.", "By this method a hole also traps itself in the perfect crystal, by 0.45 eV, so no more than the rest of its depth binds it to the defect.", "O₂ is taken as no richer than at 1000 K and 1 bar, and all else is at 0 K. With the Fermi level less than 2.98 eV below the conduction-band bottom its energy is below zero, so it would form until it had pushed the Fermi level back.", "With two or more holes, this defect may have a lower structure than the search found, since two O atoms can then bond, and not every pair was tried. So the values that this is likeliest to change aren't given, and the others are for the structures that were found."]}, "run_times": {"this_property": ["Our DFT code, r²SCAN single point, 5 runs: from 5 s (7 atoms, 72 k-points) to 38 s (63 atoms, 1 k-point, charged cell) on 4 vCPUs, summing to 2.3 min.", "Our DFT code, HSE06 single point with band energies (7 atoms, 75 k-points, bands at 6 k-points): 46 s on 16 vCPUs (AMD EPYC).", "Our DFT code, r²SCAN single point with band energies, 2 runs (7 atoms, 147 k-points): 6 s (bands at 4 k-points) and 18 s (bands at 19 k-points) on 4 vCPUs.", "Our DFT code, r²SCAN DFPT Γ-point phonons, permittivity and Born charges with their ground state (7 atoms, 72 k-points, further k-points of its own for the field's response): 35 s on 4 vCPUs (AMD EPYC).", "pydefect, finite-size charge corrections, 16 runs: 2 to 3 s each on 4 vCPUs (AMD EPYC), summing to 42 s.", "Its runs, timed or not, include those on the perfect crystal, and any on an element, but not those behind its hull of competing phases."]}}